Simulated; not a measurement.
{"formula": "C22H30CuN4O14S2", "space_group": "P-1", "property": "effective masses", "method": {"name": "r²SCAN+rVV10 without spin–orbit coupling or phonons, as the bare bands' conductivity masses, averaged over each edge's carriers at 300 K", "program": "The DFT code and BoltzTraP2 26.3.1"}, "notes": ["A carrier's mass is the harmonic mean over directions.", "The distance to the next band is the least at one k-point, among the states within 0.1 eV of the edge.", "A density-of-states mass is that of one band with both spins which would hold as many carriers.", "The moments are held in their order, which a real crystal may have lost at 300 K. Another order, even of nearly the same energy, can halve or double a heavy mass.", "Values are capped at 50 mₑ. A heavier mass is only rough, and the interpolation's noise can make it far too light.", "Coordinates of k are in the reciprocal axes of the conventional cell.", "The remaining notes are on the crystal's structure and ground state.", "r²SCAN binds monovalent Cu in oxides too weakly against divalent Cu and the metal, by about 0.1 eV for each Cu atom in our test against measurement. So it makes Cu₂O unstable against CuO and Cu, though the real one is stable.", "Without a U, the gap in r²SCAN+rVV10 of a compound with moments on an open d shell can be several times too narrow.", "r²SCAN+rVV10 can choose the wrong magnetic order, or give one to a crystal that really has none."], "caution": "Some of these results are doubtful; see the notes after them.", "values": {"electron_mass_mₑ": "over 50", "electron_masses_by_direction_mₑ": {"at 7° from b": "over 50", "at 20° from the normal to the ab plane": "over 50", "at 20° from [10−1]": "over 50"}, "electron_density_of_states_mass_mₑ": 14, "effective_density_of_conduction_states_at_300_K_per_cm3": 1.3e+21, "conduction_bottom_at": "zone-boundary point k = (0, 0.5, 0)", "distance_to_the_next_conduction_band_of_its_spin_eV": 0.92, "distance_to_the_conduction_bottom_of_the_other_spin_eV": 0.9, "hole_mass_mₑ": "over 50", "hole_masses_by_direction_mₑ": {"at 11° from b": "over 50", "at 18° from [111]": "over 50", "at 21° from [10−1]": "over 50"}, "hole_density_of_states_mass_mₑ": 13, "effective_density_of_valence_states_at_300_K_per_cm3": 1.1e+21, "valence_top_at": "zone-boundary point k = (0, 0, 0.5)", "distance_to_the_next_valence_band_of_its_spin_eV": 0.87, "distance_to_the_valence_top_of_the_other_spin_eV": 0.35}, "structure": {"cell": {"a": 7.467, "b": 9.966, "c": 10.589, "alpha": 108.26, "beta": 109.55, "gamma": 101.4}, "sites": [["N", "2i", 0.1672, 0.2164, 0.0751], ["N", "2i", 0.2618, 0.9653, 0.074], ["H", "2i", -0.0054, 0.2299, 0.8839], ["H", "2i", 0.002, 0.6822, 0.3146], ["H", "2i", 0.0377, 0.6479, 0.6206], ["H", "2i", 0.1395, 0.5379, 0.6739], ["H", "2i", 0.1536, 0.3284, 0.6178], ["H", "2i", 0.174, 0.5005, 0.9696], ["H", "2i", 0.1651, 0.7797, 0.8801], ["H", "2i", 0.2585, 0.8924, 0.3841], ["H", "2i", 0.2742, 0.1465, 0.7726], ["H", "2i", 0.306, 0.9127, 0.6242], ["H", "2i", 0.3245, 0.6762, 0.6018], ["H", "2i", 0.3334, 0.7668, 0.4128], ["H", "2i", 0.4456, 0.6409, 0.2289], ["H", "2i", 0.4575, 0.6984, 0.9684], ["H", "2i", 0.5385, 0.4981, 0.38], ["Cu", "1a", 0, 0, 0], ["C", "2i", 0.1177, 0.2931, 0.9924], ["C", "2i", 0.2171, 0.445, 0.0421], ["C", "2i", 0.2835, 0.8431, 0.9903], ["C", "2i", 0.3213, 0.2881, 0.2097], ["C", "2i", 0.3685, 0.5211, 0.1841], ["C", "2i", 0.3889, 0.1988, 0.2988], ["C", "2i", 0.4037, 0.1145, 0.8177], ["C", "2i", 0.4093, 0.0541, 0.209], ["C", "2i", 0.4211, 0.4417, 0.2691], ["C", "2i", 0.4217, 0.984, 0.7336], ["C", "2i", 0.4486, 0.7992, 0.0403], ["O", "2i", 0.0152, 0.0468, 0.2378], ["O", "2i", 0.1325, 0.3795, 0.7035], ["O", "2i", 0.1664, 0.6334, 0.6617], ["O", "2i", 0.1788, 0.2942, 0.4434], ["O", "2i", 0.233, 0.7846, 0.3393], ["O", "2i", 0.2857, 0.0853, 0.4694], ["O", "2i", 0.4358, 0.7129, 0.5738], ["S", "2i", 0.1982, 0.1503, 0.3684]], "relaxed_in": "r²SCAN+rVV10", "starting_structure": "a measured one from the Crystallography Open Database"}, "ground_state": {"method": "r²SCAN+rVV10", "program": "dft", "energy_above_hull_meV_per_atom": 190, "magnetic_order": "ferromagnetic", "kind_of_order_is_decided_in_this_method": false}, "notes_on_the_results": {"notes": ["Electrons, whose edge lies at the zone-boundary point k = (0, 0.5, 0): 570 mₑ at 7° from b, 3100 at 20° from the normal to the ab plane and 60000 at 20° from [10−1], with a harmonic mean of 1400. Their density-of-states mass, that of one band with both spins which would hold as many carriers as all their valleys do, is 13.8 mₑ. At the edge's own wavevector, the next band of its spin lies 1.04 eV higher. Among the states within 0.1 eV of the edge, that vertical distance falls to about 0.92 eV. The other spin's edge lies about 0.90 eV higher.", "Holes, whose edge lies at the zone-boundary point k = (0, 0, 0.5): 200 mₑ at 11° from b, 790 at 18° from [111] and 25000 at 21° from [10−1], with a harmonic mean of 470. Their density-of-states mass, that of one band with both spins which would hold as many carriers as all their valleys do, is 12.7 mₑ. At the edge's own wavevector, the next band of its spin lies 0.90 eV lower. Among the states within 0.1 eV of the edge, that vertical distance falls to about 0.87 eV. The other spin's edge lies about 0.35 eV lower.", "HSE06 puts the conduction bottom at Γ, so the electrons' masses may differ from these.", "The gap of these bands, 1.82 eV, is well under HSE06's, 4.09, but HSE06 can overstate the gaps of such compounds, so either may be the nearer.", "The remaining notes are on the crystal's structure and ground state.", "The magnetic order is undecided, since the lowest states are too close to rank with confidence. The spins lie 7.5 Å or more apart and hardly couple, so they would be paramagnetic at all but the lowest temperatures."], "on_the_method": {"known_error": "We have no test on magnets or on crystals of molecules or on bands as narrow as its electrons' and holes', whose masses depend strongly on the functional, and whose real carriers often hop as small polarons."}}, "run_times": {"this_property": ["r²SCAN+rVV10 single point with band energies, 4 runs (73 atoms, 72 k-points, spin-polarised): from 76 s (bands at 40 k-points) to 6.7 min (bands at 320 k-points) on 16 vCPUs, summing to 16 min.", "BoltzTraP2, band interpolation and Boltzmann transport (73 atoms, 3 bands, 50 irreducible k-points): 2 s on 4 vCPUs (AMD EPYC).", "Together these used 4.3 vCPU-hours."]}}